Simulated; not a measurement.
{"formula": "Bi2HgO4", "space_group": "C2/m", "property": "orbital make-up of the electronic states", "method": {"name": "r²SCAN+rVV10, with Löwdin's projections of the states", "program": "our DFT code", "known_error": "In our tests on 61 crystals, our DFT code and VASP agreed within 0.05 eV on a centre and 1 point on a share nine times in ten, but another choice of orbitals often changes a share by 10 to 60% of itself, and typically moves a centre by 0.1 eV, or by 0.3 for an early metal's d and 0.7 for a metal's p."}, "notes": ["Our DFT code projects the states on free atoms' orbitals, made orthogonal by Löwdin's method, and our own script averages over energy, so counts and shares are approximate.", "A shell's centre is the mean energy of the middle 80% of its filled states, over all its element's atoms, and its marks are the means around their 10% and 90% points. Its count includes its share of the bonds, so a formally empty shell has one too.", "What a shell has below the lowest energy that is counted, as in the 2s bands of N, O and F, is left out, so its count can be short.", "Energies are from the valence-band top, and states are counted down to −12 eV, or −17 for Bi 6s and Hg 5d. A shell may have gaps between its marks, so its centre is a mean and needn't be a level. Weight in a distant band can pull a mark far out, and the centre too.", "The shares of the highest filled and the lowest empty state are means over any states that are degenerate with them. Those within 0.3 eV can differ, since a flatter band nearby can outweigh that state.", "The rest of the states lies in shells that aren't named, such as most elements' outer s, or in no orbital, as between the atoms. Most metals' empty p shells aren't projected on, so their neighbours' counts and shares take in part of that weight.", "These states are calculated without spin–orbit coupling, which would split Bi 6p and Hg 5d.", "The remaining notes are on the crystal's structure and ground state.", "Without spin–orbit coupling, a wide gap in r²SCAN+rVV10 of an oxide of Bi is typically within about 10% of the measured edge of absorption.", "With spin–orbit coupling a gap in r²SCAN+rVV10 is usually too narrow, so it needn't be nearer the real one than the gap without."], "structure": {"cell": {"a": 12.723, "b": 3.491, "c": 11.885, "beta": 119.63}, "sites": [["Bi", "4i", 0.2104, 0, 0.3553], ["Bi", "4i", 0.3458, 0, 0.1453], ["Hg", "2a", 0, 0, 0], ["Hg", "2c", 0, 0, 0.5], ["O", "4i", 0.0252, 0, 0.8443], ["O", "4i", 0.1665, 0, 0.654], ["O", "4i", 0.2979, 0, 0.9454], ["O", "4i", 0.3474, 0, 0.5593]], "relaxed_in": "r²SCAN+rVV10", "starting_structure": "a calculated one, made by putting other elements into a structure from the Materials Project or the Crystallography Open Database and relaxing it with the learned potential PET-OMat"}, "values": {"filled_shells": {"Bi 6s": {"electrons_per_atom": 1.7, "centre_eV": -8.47, "lower_mark_eV": -10.2, "upper_mark_eV": -1.0}, "Bi 6p": {"electrons_per_atom": 1.4, "centre_eV": -3.57, "lower_mark_eV": -5.8, "upper_mark_eV": -1.3}, "Hg 5d": {"electrons_per_atom": 9.7, "centre_eV": -6.14, "lower_mark_eV": -6.9, "upper_mark_eV": -4.1}, "O 2p": {"electrons_per_atom": 5.0, "centre_eV": -2.68, "lower_mark_eV": -6.1, "upper_mark_eV": -0.8}}, "shares_within_0.3_eV_of_the_valence_band_top_percent": {"O 2p": 75, "Bi 6s": 14, "Bi 6p": 6, "Hg 5d": 3, "the rest": 2}, "shares_within_0.3_eV_of_the_conduction_band_bottom_percent": {"Bi 6p": 52, "O 2p": 21, "Bi 6s": 3, "Hg 5d": 3, "the rest": 20}, "shares_of_the_highest_filled_state_percent": {"O 2p": 75, "Bi 6s": 14, "Bi 6p": 6, "Hg 5d": 4, "the rest": 2}, "shares_of_the_lowest_empty_state_percent": {"Bi 6p": 51, "O 2p": 21, "Bi 6s": 5, "Hg 5d": 3, "the rest": 20}}, "ground_state": {"method": "r²SCAN+rVV10", "program": "our DFT code", "energy_above_hull_meV_per_atom": 12, "magnetic_order": "none"}, "run_times": {"this_property": ["Our DFT code, r²SCAN+rVV10 single point with density of states (14 atoms, 8×8×8 k-mesh, 17×17×17 k-mesh for the density of states): 79 s on 16 vCPUs (AMD EPYC)."]}}